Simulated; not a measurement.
{"formula": "AlMoO3", "space_group": "P2_1/m", "property": "lattice thermal conductivity", "of": {"temperature_K": 600}, "method": {"name": "the phonons' Boltzmann equation with three-phonon, four-phonon and isotope scattering but none by spins, and wave-like tunnelling between branches, on forces from r²SCAN+U", "program": "Our DFT code, phono3py 4.13 and FourPhonon 1.3, with our own scripts for the force constants", "known_error": "In our test of r²SCAN near 300 K on 44 crystals that are bonded in three dimensions, it lay typically 13% above single crystals' measured values and 50% above polycrystals', and one in ten was off by a factor of 2. None of those was a metal or a magnet, or held hydrogen."}, "notes": ["The crystal is taken as perfectly ordered, and any mixing of its elements on one kind of site, as in a solid solution, would usually lower the conductivity, and greatly if their masses differ widely.", "The conductivity is a mean over directions, for the perfect lattice as it is at 0 K, whether or not that survives to this temperature.", "The force constants were fitted to the forces in 70 randomly displaced supercells, with Born charges found by perturbation theory in our DFT code with PBEsol+U, on the crystal as relaxed in that, with a U of 4.38 eV on Mo.", "The forces are those of the antiferromagnetic state that was calculated, at 0 K. Heat that the spins carry is left out, and so is their scattering of phonons. That scattering would lower the lattice's part, above all where the spins are disordered. In our test at 300 K, MnF₂, MnO and MnTe, and NiO and Fe₂O₃ with a U, came out at 0.7 to 1.4 times their measured conductivities, but Cr₂O₃ at 3.4 times.", "The strongest bonds set the cubic forces' share, which says little of a loosely held atom.", "The carriers' medians are weighted by the heat that each mode carries, and that of the free path needn't be the product of the other two. These medians follow whichever modes still carry the heat, so more scattering can raise them.", "The carriers' speed along a direction is only its part that way, and the figures that name no direction are of the mean.", "Branches are counted from the lowest at each wavevector.", "The phonons' mesh has 945 wavevectors, and a listed mode's share of the heat is that of all its equivalent wavevectors together. The modes nearest Γ also stand for the longer waves that the mesh misses, so their shares, and those of the lowest frequencies, depend on the mesh.", "Tunnelling between branches is in the conductivity, and is left out of the shares of the heat and of the medians.", "The grains' walls are taken to scatter every phonon. The values by axis within one grain have the bulk crystal's tunnelling.", "An element's sites are numbered in the order in which the structure lists them.", "The heat capacity and the diffusivity too are the vibrations' alone.", "Wavevectors q are in the reciprocal axes of the conventional cell.", "The remaining notes are on the crystal's structure and ground state.", "In r²SCAN+U, our DFT code puts Mo₂O₃, of which our lists have no measured sample, 0.2 eV per Mo below a mixture of Mo and MoO₂, with the metal at its fitted energy. VASP, whose U acts on other orbitals, puts it 0.1 eV above. So the energy of a reaction in which trivalent Mo changes its valence is unsure by a few tenths of an eV per Mo, which can bear on the energy above the hull.", "The gap in r²SCAN+U may be too narrow, but a U on Mo or W can also open a gap in a crystal that is really a metal.", "r²SCAN+U can choose the wrong magnetic order, or give one to a crystal that really has none."], "caution": "The crystal's structure or ground state is in some doubt; see the notes after the results.", "structure": {"cell": {"a": 5.122, "b": 3.305, "c": 7.214, "beta": 102.64}, "sites": [["Al", "2e", -0.0018, 0.25, 0.1674], ["Mo", "2e", 0.5034, 0.25, 0.6748], ["O", "2e", 0.261, 0.25, 0.391], ["O", "2e", 0.6933, 0.25, 0.2356], ["O", "2e", 0.8741, 0.25, 0.891]], "relaxed_in": "r²SCAN+U (U = 2.7 eV on Mo)", "starting_structure": "a calculated one from the Alexandria database"}, "values": {"conductivity_W_per_m_K": 13, "conductivity_by_axis_W_per_m_K": {"a": 12, "b": 20, "c": 7.6}, "isotopically_pure_conductivity_W_per_m_K": 13, "conductivity_in_100_nm_grains_W_per_m_K": 8.1, "conductivity_by_axis_within_one_100_nm_grain_W_per_m_K": {"a": 6.6, "b": 14, "c": 4.1}, "frequency_below_which_heat_is_carried_in_100_nm_grains_cm-1": {"50%": 115, "90%": 371}, "percent_of_heat_by_the_lowest_three_branches_in_100_nm_grains": 64, "lattice_thermal_diffusivity_mm2_per_s": 4.2, "isochoric_heat_capacity_MJ_per_m3_K": 3.14, "heat_carriers": {"median_free_path_nm": 43, "median_speed_km_per_s": 3.6, "median_lifetime_ps": 11, "percent_of_heat_capacity_that_carries_half_the_heat": 1.1}, "heat_carriers_along_the_best_direction": {"median_speed_km_per_s": 3.0, "median_lifetime_ps": 7.0, "percent_of_heat_capacity_that_carries_half_the_heat": 1.3}, "heat_carriers_along_the_worst_direction": {"median_speed_km_per_s": 2.3, "median_lifetime_ps": 17, "percent_of_heat_capacity_that_carries_half_the_heat": 0.23}, "frequency_below_which_heat_is_carried_cm-1": {"50%": 79, "90%": 229}, "percent_of_heat_by_frequency_cm-1": {"0 to 50": 28, "50 to 100": 32, "100 to 150": 19, "150 to 200": 8, "200 to 250": 4, "250 to 300": 2, "300 to 350": 0, "350 to 400": 1, "400 to 450": 1, "over 450": 5}, "percent_of_heat_by_branch": {"1": 32, "2": 28, "3": 16, "4": 6, "5": 6, "6": 2, "7 to 30": 10}, "modes_that_carry_the_most_heat": [{"branch": 1, "at": "q = (1/9, 0, 0)", "equivalent_wavevectors": 2, "frequency_cm-1": 29, "speed_km_per_s": 4.0, "lifetime_ps": 180, "percent_of_heat": 3.2}, {"branch": 2, "at": "q = (0, 1/15, 0)", "equivalent_wavevectors": 2, "frequency_cm-1": 28, "speed_km_per_s": 4.2, "lifetime_ps": 140, "percent_of_heat": 2.6}, {"branch": 1, "at": "q = (0, 0, 1/7)", "equivalent_wavevectors": 2, "frequency_cm-1": 21, "speed_km_per_s": 3.8, "lifetime_ps": 140, "percent_of_heat": 2.0}, {"branch": 2, "at": "q = (0, 0, 1/7)", "equivalent_wavevectors": 2, "frequency_cm-1": 24, "speed_km_per_s": 3.5, "lifetime_ps": 150, "percent_of_heat": 1.9}, {"branch": 1, "at": "q = (1/9, 1/15, 0)", "equivalent_wavevectors": 4, "frequency_cm-1": 37, "speed_km_per_s": 3.9, "lifetime_ps": 66, "percent_of_heat": 1.9}, {"branch": 3, "at": "q = (0, 1/15, 0)", "equivalent_wavevectors": 2, "frequency_cm-1": 51, "speed_km_per_s": 7.5, "lifetime_ps": 30, "percent_of_heat": 1.8}, {"branch": 2, "at": "q = (1/9, 1/15, −1/7)", "equivalent_wavevectors": 4, "frequency_cm-1": 43, "speed_km_per_s": 3.9, "lifetime_ps": 64, "percent_of_heat": 1.7}, {"branch": 1, "at": "q = (0, 1/15, 1/7)", "equivalent_wavevectors": 4, "frequency_cm-1": 31, "speed_km_per_s": 3.3, "lifetime_ps": 82, "percent_of_heat": 1.6}], "heat_capacity_weighted_anharmonic_linewidth_percent_of_frequency": 2.1, "cubic_forces_at_classical_thermal_displacements_percent_of_harmonic": 20, "four_phonon_percent_of_heat_carrying_phonons_scattering": 8, "tunnelling_percent_of_conductivity": 3}, "ground_state": {"method": "r²SCAN+U", "program": "our DFT code", "energy_above_hull_meV_per_atom": 89, "magnetic_order": "antiferromagnetic"}, "notes_on_the_results": {"notes": ["The conductivity would be 9% higher without four-phonon scattering, and 2% lower in the relaxation-time approximation.", "Our own correction for the longest sound waves, which phono3py's mesh samples poorly, gives 12% of the conductivity.", "Tunnelling isn't calculated again for the mean values without four-phonon scattering, with one isotope of each element and in grains, but is held at 0.42 W/(m K).", "By the fitted force constants, the lowest optical mode at Γ is 100 cm⁻¹, moving the atoms mostly along a, with 59% of its kinetic energy on Mo, 29% on O (14% on O2) and 12% on Al; and the lowest mode of the waves that double the cell, at q = (0, 0, 1/2), is 58 cm⁻¹, moving the atoms mostly along a, with 53% of its kinetic energy on Mo, 29% on O (11% on O3 and 10% on O2) and 18% on Al.", "A separate calculation of its harmonic spectrum, by frozen waves, found no imaginary mode at its own wavevectors.", "The remaining notes are on the crystal's structure and ground state.", "A U works against bonds between atoms of Mo or W, and favours moments in their place: in our tests with r²SCAN, it removed the pairs of MoO₂'s measured structure, and took the real La₂Mo₂O₇ from 9 to 67 meV per atom above the hull. Here such atoms have moments and lie near enough to bond, so those moments, the structure and any gap may be false, and the crystal may seem more stable than it is."]}, "run_times": {"this_property": ["Drawing of randomly displaced supercells: 2 s on 4 vCPUs (AMD EPYC).", "Our DFT code, r²SCAN+U single point, 74 runs (spin-polarised): from 11 s (60 atoms, 4 k-points) to 51 s (100 atoms, 8 k-points) on 16 vCPUs (AMD EPYC), summing to 27 min.", "Our DFT code, PBEsol+U single point (20 atoms, 48 k-points, spin-polarised): 11 s on 4 vCPUs (AMD EPYC).", "Our DFT code, PBEsol+U single point (20 atoms, 168 k-points, spin-polarised): 12 s on 16 vCPUs (AMD EPYC).", "Our DFT code, PBEsol+U relaxation (20 atoms, 48 k-points, spin-polarised, 6 steps): 9 s on 16 vCPUs (AMD EPYC).", "Our DFT code, PBEsol+U single point with band energies, 2 runs (20 atoms, 168 k-points, spin-polarised): 12 s (bands at 20 k-points) and 23 s (bands at 102 k-points) on 16 vCPUs (AMD EPYC).", "Our DFT code, PBEsol+U DFPT permittivity and Born charges with their ground state (20 atoms, 48 k-points, 192-point k-mesh for the field's response in a reduced basis, spin-polarised): 2.5 min on 16 vCPUs (AMD EPYC).", "phono3py and FourPhonon, phonon Boltzmann transport with three-phonon scattering and randomly sampled four-phonon processes, after a fit of force constants to given forces (10 atoms, 945 three-phonon q-points): 4.8 min on 16 vCPUs (AMD EPYC).", "Together these used 9.5 vCPU-hours."]}}